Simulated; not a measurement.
{"formula": "Sr3Ca2Mg", "space_group": "Cmmm", "property": "Bader charges", "method": {"name": "r²SCAN, with Bader's analysis of the density", "program": "our DFT code", "known_error": "In our tests on over 100 crystals, our DFT code's and VASP's mean charges of an element differed by 0.01 e in the median, and by about 0.3 e at most, in perchlorates, where our DFT code's match a calculation with all the electrons."}, "notes": ["Sites are numbered by element in the order of the structure's list, and are given only where an element's atoms differ by 0.05 e or more.", "A Bader charge is not an oxidation state: in a salt it's usually smaller, and in an alloy it also counts how the atoms share the space.", "Our own script averages the atoms' charges, and gives any maximum of the density on a bond between two like atoms of a non-metal or metalloid to those atoms.", "Electrons between the atoms, as in an electride, count as an atom's unless the density has a maximum there."], "structure": {"cell": {"a": 6.056, "b": 18.236, "c": 9.867}, "sites": [["Sr", "4k", 0, 0, 0.265], ["Sr", "8n", 0, 0.326, 0.2845], ["Ca", "2b", 0.5, 0, 0], ["Ca", "2c", 0.5, 0, 0.5], ["Ca", "4i", 0, 0.1672, 0], ["Mg", "4j", 0, 0.1535, 0.5]], "relaxed_in": "r²SCAN", "starting_structure": "a calculated one from the Alexandria database"}, "values": {"mean_charges_e": {"Sr": 0.97, "Ca": -0.47, "Mg": -1.99}, "charges_of_unlike_sites_e": {"Ca1": -0.42, "Ca2": -0.1, "Ca3": -0.68}, "mean_basin_volumes_Å3": {"Sr": 30.8, "Ca": 56.7, "Mg": 66.5}}, "ground_state": {"method": "r²SCAN", "program": "our DFT code", "energy_above_hull_meV_per_atom": 60, "magnetic_order": "none"}, "run_times": {"this_property": ["Our DFT code, r²SCAN single point with Bader charges (12 atoms, 162 k-points): 16 s on 16 vCPUs (AMD EPYC)."]}}